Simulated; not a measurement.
{"formula": "AgAsBr4", "space_group": "C2/c", "property": "orbital make-up of the electronic states", "method": {"name": "r²SCAN+rVV10, with Löwdin's projections of the states", "program": "our DFT code", "known_error": "In our tests on 61 crystals, our DFT code and VASP agreed within 0.05 eV on a centre and 1 point on a share nine times in ten, but another choice of orbitals often changes a share by 10 to 60% of itself, and typically moves a centre by 0.1 eV, or by 0.3 for an early metal's d and 0.7 for a metal's p."}, "notes": ["Our DFT code projects the states on free atoms' orbitals, made orthogonal by Löwdin's method, and our own script averages over energy, so counts and shares are approximate.", "A shell's centre is the mean energy of the middle 80% of its filled states, over all its element's atoms, and its marks are the means around their 10% and 90% points. Its count includes its share of the bonds, so a formally empty shell has one too.", "Energies are from the valence-band top, and states are counted down to −12 eV, or −17 for As 4s, As 4p and Br 4p. A shell may have gaps between its marks, so its centre is a mean and needn't be a level. Weight in a distant band can pull a mark far out, and the centre too.", "The shares of the highest filled and the lowest empty state are means over any states that are degenerate with them. Those within 0.3 eV can differ, since a flatter band nearby can outweigh that state.", "The rest of the states lies in shells that aren't named, such as most elements' outer s, or in no orbital, as between the atoms. Most metals' empty p shells aren't projected on, so their neighbours' counts and shares take in part of that weight.", "These states are calculated without spin–orbit coupling, which would split Br 4p.", "The remaining notes are on the crystal's structure and ground state.", "r²SCAN+rVV10 puts Cu's and Ag's filled d levels too high, so such a compound's gap is typically 1 to 2 eV too narrow, and can close."], "values": {"filled_shells": {"Ag 4d": {"electrons_per_atom": 9.9, "centre_eV": -2.44, "lower_mark_eV": -3.6, "upper_mark_eV": -0.8}, "As 4s": {"electrons_per_atom": 1.9, "centre_eV": -10.11, "lower_mark_eV": -15.6, "upper_mark_eV": -1.6}, "As 4p": {"electrons_per_atom": 2.4, "centre_eV": null, "lower_mark_eV": null, "upper_mark_eV": -2.2}, "Br 4p": {"electrons_per_atom": 5.3, "centre_eV": -2.55, "lower_mark_eV": -4.7, "upper_mark_eV": -0.8}}, "shares_within_0.3_eV_of_the_valence_band_top_percent": {"Br 4p": 65, "Ag 4d": 30, "As 4s": 3, "As 4p": 1, "the rest": 1}, "shares_within_0.3_eV_of_the_conduction_band_bottom_percent": {"As 4p": 51, "Br 4p": 30, "Ag 4d": 2, "the rest": 17}, "shares_of_the_highest_filled_state_percent": {"Br 4p": 69, "Ag 4d": 20, "As 4s": 10, "As 4p": 1, "the rest": 1}, "shares_of_the_lowest_empty_state_percent": {"As 4p": 43, "Br 4p": 28, "Ag 4d": 3, "the rest": 25}}, "structure": {"cell": {"a": 7.85, "b": 15.463, "c": 6.729, "beta": 124.53}, "sites": [["Ag", "4e", 0, 0.0727, 0.25], ["As", "4e", 0, 0.5837, 0.25], ["Br", "8f", 0.2187, 0.3105, 0.7317], ["Br", "8f", 0.2486, 0.4349, 0.2322]], "relaxed_in": "r²SCAN+rVV10", "starting_structure": "a calculated one from the Alexandria database"}, "ground_state": {"method": "r²SCAN+rVV10", "program": "our DFT code", "energy_above_hull_meV_per_atom": 24, "magnetic_order": "none"}, "notes_on_the_results": {"notes": ["Part of As 4p lies far down, among the s bands, which pull its lower mark down to −12.5 eV, and can pull its centre too, which comes out at −4.95 eV, so neither is given as a value."]}, "run_times": {"this_property": ["Our DFT code, r²SCAN+rVV10 single point with density of states (12 atoms, 5×5×5 k-mesh, 10×10×10 k-mesh for the density of states): 58 s on 16 vCPUs (Intel Xeon)."]}}